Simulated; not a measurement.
{"formula": "BaCa2LaRh", "space_group": "P4/mmm", "property": "relaxed structure and formation energy", "method": {"name": "r²SCAN", "program": "dft", "known_error": "On alloys and other crystals with few anions or none in our tests, it missed measured formation enthalpies by 0.05 eV per atom and volumes by 1.5% on average. Its competing phases and elements may have used any of our builds. Put on one zero, their energies agreed within 0.13 meV per atom in nine of ten, but about one magnetic run in fifty ended in another state."}, "notes": ["A learned potential took the relaxation's first steps, and DFT finished it. No distortion of lower symmetry was looked for, except any that an order of spins or orbitals brings, so the crystal may be unstable against one.", "The hull is built from a list of measured and predicted phases of these elements, in the same method. Most of those were relaxed by a learned potential and then loosely by DFT, which in a few left the potential's cell as it was.", "In our tests the cohesive energies of 22 transition metals missed by 0.4 eV per atom on average, and a compound carries its elements' errors in proportion.", "The states at the Fermi level are averaged over about 0.1 eV.", "Our list of phases has no other structure of this formula, so none was compared."], "caution": "Some of these results are doubtful; see the notes after them.", "structure": {"cell": {"a": 5.904, "c": 5.445}, "sites": [["Ba", "1a", 0, 0, 0], ["Ca", "2e", 0, 0.5, 0.5], ["La", "1c", 0.5, 0.5, 0], ["Rh", "1d", 0.5, 0.5, 0.5]], "relaxed_in": "r²SCAN", "before_relaxation": {"source": "a calculated one from the Alexandria database", "space_group": "P4/mmm", "cell": {"a": 5.875, "c": 5.492}, "sites": [["Ba", "1a", 0, 0, 0], ["Ca", "2e", 0, 0.5, 0.5], ["La", "1c", 0.5, 0.5, 0], ["Rh", "1d", 0.5, 0.5, 0.5]]}}, "values": {"formation_energy_eV_per_atom": -0.297, "energy_above_hull_meV_per_atom": 31, "cohesive_energy_eV_per_atom": 3.41, "band_gap_eV": 0.0, "states_at_fermi_level_per_eV_per_atom": 0.85, "unenhanced_sommerfeld_coefficient_mJ_per_K2_per_mol_of_atoms": 2.0, "density_g_per_cm3": 4.02, "volume_Å3_per_atom": 37.96, "magnetic_order": "ferromagnetic", "kind_of_order_is_decided_in_this_method": false, "net_moment_μB_per_formula_unit": 0.51, "dimensions_of_bonding": 3, "is_polar": false, "nearest_neighbours_Å": {"La–Rh": 2.72, "Ca–Rh": 2.95, "Ba–Ca": 4.02}, "neighbours": {"Ba": "8 Ca at 4.02 Å and 4 La at 4.17 Å [cuboctahedron]", "Ca": "2 Rh at 2.95 Å (180° apart), 4 Ba at 4.02 Å and 4 La at 4.02 Å", "La": "2 Rh at 2.72 Å (180° apart), 8 Ca at 4.02 Å and 4 Ba at 4.17 Å", "Rh": "2 La at 2.72 Å and 4 Ca at 2.95 Å"}, "lowest_mixture_of_other_formulas": [{"formula": "Ca2LaRh", "space_group": "Cmcm", "share_of_atoms": 0.8, "formation_energy_eV_per_atom": -0.41, "structure_is_from": "Alexandria"}, {"formula": "Ba", "share_of_atoms": 0.2}], "energy_above_that_mixture_meV_per_atom": 31}, "notes_on_the_results": {"notes": ["The formation energy is relative to bcc Ba, fcc Ca, double hcp La and fcc Rh.", "The magnetic order is undecided, since the lowest states are too close to rank with confidence. DFT often gives a metal weak moments that the real one lacks, so this one's may not be real."]}, "run_times": {"relaxation_and_ground_state": ["The learned potential PET-MAD, first guess at the structure, which DFT may not use (5 atoms): 9 s on 4 vCPUs (AMD EPYC).", "r²SCAN single point, 10 runs: from 5 s (5 atoms, 180 k-points, light settings) to 24 s (10 atoms, 100 k-points, spin-polarised, light settings) on 4 vCPUs (AMD EPYC), summing to 2.5 min.", "r²SCAN relaxation, 2 runs (5 atoms): 15 s (432 k-points, 5 steps) and 35 s (200 k-points, spin-polarised, 7 steps) on 4 vCPUs (AMD EPYC).", "r²SCAN relaxation (5 atoms, 432 k-points, spin-polarised, 5 steps): 31 s on 16 vCPUs (AMD EPYC).", "r²SCAN single point with band energies (5 atoms, 432 k-points, bands at 115 k-points, spin-polarised): 19 s on 16 vCPUs (AMD EPYC).", "Together these used 27 vCPU-minutes."]}}